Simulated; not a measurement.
{"series": "Br on the dangling bonds in a stack of Al₂O₃ on As-terminated In₀.₅Ga₀.₅As(001)", "what_changes": "the site", "about": "These values are gathered from the members' own records, and the series may have further members that aren't given here. A pair of members is compared in the methods that have both. The methods disagree on it if two put it in opposite orders, each by more than any stated margin, and it's otherwise too close to tell if one is within that margin. Signs are counted likewise. A percentage is null where the mean size is within the margin. Agreement between methods doesn't show that they're right.", "quantities": [{"quantity": "the binding energy against the free atoms or radicals, in eV, with the Fermi level at mid-gap in In₀.₅Ga₀.₅As", "methods_and_checks": ["Plane-wave PAW DFT, with waves that fade out about a cutoff of 510 eV and end at 561, the one k-point (¼, ¼, ¼) and 0.01 eV of Gaussian smearing. The meta-GGA r²SCAN and the screened hybrid HSE06 each relaxed all the atoms, at a fixed lattice. The learned potential PET-MAD proposed the forms. Each defect is in its lowest held charge, and a group such as OH is whole unless a note says otherwise. A layer's band edges are calculated apart, in the same functional on a k-mesh, and lined up by the potential at its inner atoms. They are the bulk material's, and lack a thin layer's confinement, though a monolayer's are those of the lone sheet. A crystal's have r²SCAN's shift from spin–orbit coupling, which nothing else has, and a glass's lie in the tails of its bands. Against 10 measured activation energies of H₂'s reaction with dangling bonds and of the H's loss, with zero-point terms, HSE06 was 0.35 eV off on average (16% of their size). That missed our marks, but beat predicting no change between like cases. The others' mean misses were: HISS 0.36 eV (17%), r²SCAN 0.39 eV (18%). At the Si and Ge of a channel, its barriers counted from H₂ in the gas were on average 0.33 eV too low (21%), and its energies to free an H atom 0.48 eV too high (18%). Some of the measured barriers count from H₂ dissolved in the oxide, which could move that first error by 0.1 eV (6%) either way. Those are all in Si, SiGe, SiC or SiO₂, and no other material's, passivant's or step's energy was checked. r²SCAN's anharmonic X–H stretches were on average 2.6% from 12 measured ones, some of them on free surfaces. That failed our check, as it did no better between like cases than predicting no change. Against 10 measured levels of dangling bonds at Si and SiC under SiO₂, HSE06 was 0.58 eV off on average (28% of the gap). That failed our check, as it did no better between like cases than predicting no change. On Si its +1/0 levels were on average 0.31 eV too low (28%), and its 0/−1 levels 0.13 eV too high (12%). On SiC those of a C adatom over a second-layer C, which may not be the measured centre, were 2.01 eV too high (62%). Against 46 measured levels of main-group defects in bulk crystals, placed in the middle of such stacks' channels, HSE06 gave a value for 43, and was 0.13 eV off on average (7% of the gap). That missed our marks, but beat predicting no change between like cases. Against 24 measured levels of transition metals placed likewise, HSE06 was 0.18 eV off on average (13% of the gap). That passed our check. Against 9 measured levels in insulators, which are less surely assigned, HSE06 gave a value for 7, and was 0.54 eV off on average (8% of the insulator's calculated gap), mostly too low. That missed our marks, but beat predicting no change between like cases. Against 36 measured valence offsets at insulators, HSE06 was 0.73 eV off on average (36% of their size), mostly too low. That missed our marks, but beat predicting no change between like cases. HSE06's isotropic hyperfine couplings were a median of 22% from 9 measured ones. That missed our marks, but beat predicting no change between like cases. For Al₂O₃ on As-terminated In₀.₅Ga₀.₅As(001), the HSE06 barrier for holes from In₀.₅Ga₀.₅As into amorphous Al₂O₃, as a mean over its interfaces, is 1.17 eV (44%) over one laboratory's measurement. For Al₂O₃ on As-terminated In₀.₅Ga₀.₅As(001), the HSE06 barrier for electrons from the valence edge of In₀.₅Ga₀.₅As into amorphous Al₂O₃, as a mean over its interfaces, is 1.76 eV (52%) under the median of 2 laboratories' measurements. On Al₂O₃ on As-terminated In₀.₅Ga₀.₅As(001): Its faces' As was allowed to bond to the film's metal but not to O, which sets a large dipole. Seven As atoms there are threefold. In HSE06 the film's bands, and probably its defects' levels with them, lie 1.7 eV lower against the channel than on a cation-terminated (001) face, and the barrier for electrons is 1.1 eV in place of 2.8. Measured barriers are nearer the latter."], "members": [{"member": "a dangling bond on As, backed by one Al, one Ga and one In, at H107, 0.8 Å into the In₀.₅Ga₀.₅As from interface 2, the lower As-terminated (001) face of In₀.₅Ga₀.₅As under Al₂O₃", "note": "At mid-gap HSE06 has the charge +1 when bare, and −1 with the passivant. The stack was built round an H atom at this site, so a larger passivant may have less room than one that was there as the insulator grew. In HSE06 the passivant isn't only a cap, as it also bonds to other atoms: in charge 0, In15. Such a charge's energies aren't those of one bond. In HSE06's charge −1 the passivant has left the defect's own atoms, and bonds to Al188. In HSE06's charge −2 the passivant has left the defect's own atoms, and bonds to Al188 and Al218. Bare: In HSE06's charge +1 every held start rebonded, so that the defect left the site at which it was made, or spread into the glass. A level to a charge that stayed includes that rearrangement, which needn't be undone when the carrier returns. With the passivant: In HSE06's charge −1 and −2 every held start rebonded, so that the defect left the site at which it was made, or spread into the glass. A level to a charge that stayed includes that rearrangement, which needn't be undone when the carrier returns. With the passivant: In r²SCAN charge 0 lies 1.86 eV lower, by its relaxation alone, once the defect has moved to a site nearby, which isn't counted here.", "HSE06": 2.25, "HISS": 2.42, "r²SCAN": 2.18}, {"member": "a dangling bond on As, backed by one As, one Ga and one In, at H105, 0.9 Å into the In₀.₅Ga₀.₅As from interface 1, the upper As-terminated (001) face of In₀.₅Ga₀.₅As under Al₂O₃", "note": "At mid-gap HSE06 has the charge −1 when bare, and 0 with the passivant. The stack was built round an H atom at this site, so a larger passivant may have less room than one that was there as the insulator grew. In HSE06 the passivant isn't only a cap, as it also bonds to other atoms: in charge 0, Al200. Such a charge's energies aren't those of one bond. Bare: In r²SCAN the search found a lower electronic state for charge +1, whose energy is given without a relaxation of its own. ", "HSE06": 1.91, "HISS": 2.02, "r²SCAN": 2.0}], "agreement": {"margin": 0.05, "all methods": {"on_each_member's_sign": {"agree": 2, "disagree": 0}, "on_each_pair's_order": {"agree": 1, "disagree": 0}}, "HISS against HSE06": {"on_each_member's_sign": {"agree": 2, "disagree": 0}, "on_each_pair's_order": {"agree": 1, "disagree": 0}, "mean_difference": 0.14, "mean_absolute_difference_as_percent_of_the_mean_size": 6.7, "mean_absolute_difference_in_changes_between_members_as_percent_of_their_mean_size": 17.6}, "r²SCAN against HSE06": {"on_each_member's_sign": {"agree": 2, "disagree": 0}, "on_each_pair's_order": {"agree": 1, "disagree": 0}, "mean_difference": 0.01, "mean_absolute_difference_as_percent_of_the_mean_size": 3.8, "mean_absolute_difference_in_changes_between_members_as_percent_of_their_mean_size": 47.1}}}, {"quantity": "the energy that passivation takes up, in eV, with atoms exchanged with their elements and the Fermi level at mid-gap in In₀.₅Ga₀.₅As"}]}